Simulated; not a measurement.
{"formula": "YSc2Zr3N6", "space_group": "C2/m", "property": "plasma frequency and Fermi velocity", "method": {"name": "r²SCAN", "program": "The DFT code and BoltzTraP2 26.3.1", "known_error": "In our tests on 28 metals, its plasma frequencies missed the measured ones by 13% in the median and were mostly too high, most of all in the magnets Fe and FeSn, at 1.7 and 2.6 times the measured."}, "notes": ["BoltzTraP2 interpolated the bands from 1098 irreducible k-points. The sums over the Fermi surface are at 300 K, without spin–orbit coupling. The plasma frequency is Drude's, unscreened. All electrons are taken to have one mean free path λ, which isn't calculated. Correlations that make electrons heavier are left out."], "values": {"plasma_frequency_eV": 5.89, "rms_fermi_velocity_1e5_m_per_s": 8.18, "resistivity_times_mean_free_path_1e-16_ohm_m2": 12.1, "lowest_plasma_frequency_eV": 5.79, "highest_plasma_frequency_eV": 5.96, "resistivity_times_mean_free_path_along_best_axis_1e-16_ohm_m2": 11.7, "resistivity_times_mean_free_path_along_worst_axis_1e-16_ohm_m2": 12.4}, "structure": {"cell": {"a": 5.637, "b": 9.762, "c": 5.65, "beta": 109.46}, "sites": [["Y", "2a", 0, 0, 0], ["Sc", "4g", 0, 0.3333, 0], ["Zr", "2d", 0, 0.5, 0.5], ["Zr", "4h", 0, 0.1679, 0.5], ["N", "4i", 0.2574, 0, 0.7443], ["N", "8j", 0.2431, 0.3286, 0.7433]], "relaxed_in": "r²SCAN", "starting_structure": "a calculated one from the Alexandria database"}, "ground_state": {"method": "r²SCAN", "program": "dft", "energy_above_hull_meV_per_atom": 26, "magnetic_order": "none"}, "notes_on_the_results": {"notes": ["The plasma frequency is 5.96 eV at 10° from c, 5.92 at 10° from the normal to the bc plane and 5.79 along b, with a root mean square of 5.89. On their own k-mesh, these sums have 0.24 states per eV and atom at the Fermi level.", "The resistivity times λ is 11.7 × 10⁻¹⁶ Ω m² at 3° from the normal to the ab plane, 12.2 at 3° from a and 12.4 along b, with a harmonic mean of 12.1."]}, "run_times": {"this_property": ["r²SCAN single point with band energies, 5 runs (12 atoms, 288 k-points): from 9 s (bands at 150 k-points) to 20 s (bands at 1,098 k-points) on 16 vCPUs, summing to 66 s.", "BoltzTraP2, band interpolation and Boltzmann transport, 3 runs (12 atoms, 5 bands): from 11 s (150 irreducible k-points) to 18 s (1,098 irreducible k-points) on 4 vCPUs (AMD EPYC), summing to 41 s.", "Together these used 20 vCPU-minutes."]}}